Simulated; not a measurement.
{"material": "amorphous SiO₂/largely crystalline HfO₂ with an oxide layer of Sn", "family": "dipole layers between amorphous silica and largely crystalline hafnia", "design": {"dopant": "Sn", "codopant": null, "share": 50}, "added_cations_1e14_per_cm2": {"Sn": 7.26}, "method": "Learned potentials made this structure. NEP89 quenched the two films, and PET-MAD relaxed them, and then, with every mass set to 25 u, melted the middle of the stack at 5000 K, held it at 3200 K for 4.5 ps, cooled it to 1400 K in 9 ps and then to 100 K, and relaxed it. r²SCAN at 500 eV (PAW, Γ point, dipole correction) then relaxed it for up to 12 steps, towards 0.12 eV/Å. Atoms tagged 0 stayed where the potentials put them, and those tagged 2 moved as one body. The undoped stacks' and crystalline oxides' values were calculated beforehand in the DFT code, with the same PAW files. A threshold shift is the vacuum step of a blank, which is the same stack with a layer of HfO₂, less this stack's.", "check_against_measurements": "This method missed its check: for six elements, differences between mean shifts were 0.32 V off, where 0.25 was allowed and predicting no change gives 0.44. That supports a large change's direction, and not its size. The other quantities are unchecked. No measured shift was compared for Sn.", "limits": "There is no silicon channel, gate metal or fixed charge, and the layer was put at the interface by hand. The potentials have no explicit long-range electrostatics. PET-MAD's energies favour large dipoles more than r²SCAN's do, so it probably exaggerates differences between layers. The slab's free faces can set its gap. The melt's height is fixed by an assumed volume for each oxide, which the added thickness mostly repeats.", "note": "This is one small glass. Its step scatters from glass to glass by 0.6 to 1.2 V, depending on the layer, so only the mean of many is a prediction. A state's shares are as the DFT code divides it among the atoms, and another division would give other shares.", "zero_of_the_shifts": "The blank only adds HfO₂ to HfO₂, which should shift nothing, yet its vacuum step lies 0.26 ± 0.05 V from that of the stack with no layer, for an unknown cause. So the zero of these shifts is unsure by about that much, and those from the blank were mostly more negative than the measured ones. This layer's mean shift is negative from the blank and positive from the stack with no layer, so the calculation doesn't show which way it moves a threshold.", "threshold_shift_of_all_cells_V": {"mean": -0.005, "standard_error": 0.066, "cells": 121, "mean_from_the_stack_with_no_layer": 0.246}, "r2SCAN": {"vacuum_step_hafnia_less_silica_eV": -2.864, "slab_gap_eV": 0.213, "highest_filled_state_shares": {"O": 0.95, "Si": 0.05, "Hf": 0.0, "Sn": 0.0}, "lowest_empty_state_shares": {"O": 0.56, "Si": 0.01, "Hf": 0.04, "Sn": 0.4}, "threshold_shift_V": 0.958, "largest_force_left_eV_per_angstrom": 0.767, "dopants": {"Sn": {"effective_coordination_number": 4.49, "oxygen_bond_angstrom": 2.01, "share_of_its_oxygens_on_Si": 0.29, "share_of_its_oxygens_on_Hf": 0.57}}, "Si_O_Si_bridges": 43, "oxygens_on_one_Si": 11, "O_O_bonds": 0}, "structure_from_the_learned_potentials": {"cell_angstrom": [10.5, 10.5, 30.0], "elements": "O O O O O Si O Si O O O O Si O Si O Si O Si O O O O Si O Si Si Si O Si O O O Si O Si Si O Si Si O O Si O O Si O Si O O O O O O O Si Si O O O O Si O O O O O O Si O O Si O Hf O O O O Hf Hf O O Hf O O Hf O O Hf O Hf O O O O O Hf O Hf O O O O O O O Hf O O O Hf Hf Hf O O Hf O Hf Hf O O O Hf Hf Hf O O O O O O Hf Hf Hf O O Hf O O O O O O Hf O O Sn O Sn O Sn Sn O O O Sn O O O O O Sn O Sn Sn O O O", "tags": "000101110101011001100000000101101110000000101101110011000101111110111101122221211211221121212222121122221221211221121212221111222112111211111212111111111111111111111111", "positions_angstrom": [[1.98, 3.914, 8.196], [7.871, 2.614, 8.314], [5.545, 5.747, 6.818], [5.175, 8.137, 10.641], [4.013, 0.08, 6.238], [0.775, 0.787, 12.421], [4.711, 4.103, 11.254], [10.364, 6.046, 11.356], [9.98, 6.447, 5.436], [6.969, 4.908, 12.404], [4.756, 4.007, 8.586], [7.169, 1.272, 12.344], [0.583, 4.335, 8.926], [7.064, 9.817, 9.981], [4.426, 9.342, 11.46], [0.914, 9.46, 9.176], [7.845, 2.907, 6.699], [4.814, 6.244, 12.863], [2.057, 10.432, 9.792], [8.814, 4.104, 6.178], [8.344, 1.584, 5.864], [6.611, 7.559, 8.495], [1.002, 4.284, 5.783], [5.262, 9.753, 6.854], [1.362, 9.98, 6.662], [8.335, 0.04, 6.386], [10.143, 5.045, 6.277], [8.322, 1.0, 13.39], [5.351, 8.254, 6.231], [5.352, 4.767, 12.587], [1.499, 10.074, 13.261], [2.798, 0.661, 8.49], [0.367, 7.544, 11.642], [6.774, 0.785, 10.797], [3.681, 4.693, 16.009], [9.176, 7.733, 6.075], [5.084, 4.227, 7.016], [10.095, 8.07, 7.372], [2.203, 3.553, 6.608], [0.196, 9.522, 7.727], [6.27, 3.27, 6.448], [4.989, 9.603, 8.441], [4.621, 3.492, 15.351], [9.394, 0.018, 7.641], [8.433, 1.125, 10.275], [5.552, 3.655, 9.931], [2.123, 1.965, 6.303], [3.973, 7.359, 13.658], [4.382, 7.415, 15.204], [6.752, 4.782, 9.81], [6.756, 10.362, 6.725], [8.835, 9.25, 5.457], [5.914, 2.994, 16.15], [5.242, 0.198, 11.376], [10.26, 2.956, 9.099], [2.582, 0.539, 6.89], [6.294, 7.138, 6.948], [3.006, 9.521, 10.697], [7.734, 7.048, 6.267], [7.041, 7.714, 18.841], [8.691, 3.568, 10.928], [7.799, 4.918, 11.017], [8.812, 6.158, 10.859], [2.41, 6.944, 13.579], [1.276, 0.882, 10.872], [10.331, 5.324, 7.879], [6.058, 2.143, 10.079], [0.755, 5.191, 10.289], [8.802, 2.513, 9.65], [5.008, 3.817, 13.831], [3.7, 4.014, 6.2], [6.015, 8.758, 9.409], [7.646, 0.1, 19.558], [1.85, 7.275, 23.036], [5.347, 0.592, 24.564], [0.099, 0.906, 22.737], [5.346, 3.4, 24.502], [9.06, 3.401, 17.786], [8.85, 2.025, 23.031], [3.55, 8.638, 20.333], [0.494, 3.855, 15.48], [1.847, 0.593, 24.559], [3.574, 3.561, 20.363], [8.728, 2.459, 14.184], [5.351, 8.653, 24.51], [5.35, 7.276, 23.04], [7.863, 4.821, 15.162], [8.657, 7.641, 20.902], [3.6, 9.941, 24.135], [7.373, 5.226, 19.448], [0.101, 9.943, 24.133], [0.272, 7.432, 18.742], [3.599, 0.907, 22.743], [8.85, 5.84, 24.561], [5.345, 5.839, 24.563], [7.103, 8.684, 22.558], [3.462, 6.715, 16.794], [0.099, 6.159, 22.741], [0.278, 3.314, 20.412], [5.384, 7.493, 20.898], [1.848, 5.839, 24.557], [3.599, 6.16, 22.741], [1.846, 3.4, 24.496], [7.099, 6.16, 22.748], [1.701, 1.318, 16.908], [3.593, 3.429, 22.546], [0.097, 4.689, 24.126], [10.2, 5.154, 19.81], [0.099, 8.68, 22.555], [3.814, 2.034, 18.833], [1.618, 5.948, 19.382], [3.595, 4.689, 24.127], [5.348, 2.025, 23.034], [8.79, 2.668, 20.796], [1.895, 4.609, 20.907], [7.101, 9.942, 24.139], [1.541, 3.387, 18.66], [1.848, 2.024, 23.028], [7.046, 8.887, 20.431], [1.852, 8.651, 24.505], [8.848, 3.401, 24.5], [0.094, 3.43, 22.543], [8.907, 6.598, 19.192], [1.972, 3.616, 16.675], [1.901, 1.173, 18.883], [3.923, 7.592, 18.619], [7.097, 3.434, 22.548], [7.099, 0.91, 22.75], [8.851, 8.652, 24.513], [5.195, 9.936, 20.272], [10.373, 5.252, 12.786], [7.097, 4.69, 24.132], [6.919, 3.573, 20.498], [5.475, 6.182, 19.267], [2.475, 9.91, 19.36], [8.854, 0.594, 24.561], [7.465, 9.816, 16.322], [5.263, 4.726, 20.738], [5.348, 2.2, 20.917], [7.803, 0.012, 14.507], [3.41, 2.398, 15.467], [3.608, 8.683, 22.554], [9.184, 9.315, 17.197], [8.85, 7.279, 23.041], [6.777, 2.481, 18.794], [1.115, 2.239, 13.06], [8.681, 1.591, 18.662], [8.974, 6.536, 17.141], [3.086, 0.271, 15.694], [9.691, 0.518, 12.654], [10.339, 3.574, 13.699], [0.056, 7.933, 16.767], [5.741, 10.428, 17.3], [1.724, 5.671, 17.274], [2.104, 7.315, 20.836], [0.915, 8.168, 13.421], [4.188, 8.814, 12.971], [10.476, 1.373, 19.414], [7.012, 8.118, 15.428], [5.626, 6.004, 17.225], [8.218, 1.225, 16.746], [7.914, 3.119, 16.153], [2.019, 8.214, 16.435], [5.518, 0.936, 19.002], [7.252, 6.388, 16.145], [3.617, 5.141, 18.996], [10.122, 7.848, 14.809], [1.969, 2.082, 20.892]]}, "structure_after_r2SCAN": {"cell_angstrom": [10.5, 10.5, 30.0], "elements": "O O O O O Si O Si O O O O Si O Si O Si O Si O O O O Si O Si Si Si O Si O O O Si O Si Si O Si Si O O Si O O Si O Si O O O O O O O Si Si O O O O Si O O O O O O Si O O Si O Hf O O O O Hf Hf O O Hf O O Hf O O Hf O Hf O O O O O Hf O Hf O O O O O O O Hf O O O Hf Hf Hf O O Hf O Hf Hf O O O Hf Hf Hf O O O O O O Hf Hf Hf O O Hf O O O O O O Hf O O Sn O Sn O Sn Sn O O O Sn O O O O O Sn O Sn Sn O O O", "tags": "000101110101011001100000000101101110000000101101110011000101111110111101122221211211221121212222121122221221211221121212221111222112111211111212111111111111111111111111", "positions_angstrom": [[1.98, 3.914, 8.196], [7.871, 2.614, 8.314], [5.545, 5.747, 6.818], [5.179, 8.16, 10.643], [4.013, 0.08, 6.238], [0.89, 0.868, 12.366], [4.673, 4.043, 11.264], [10.386, 6.06, 11.393], [9.98, 6.447, 5.436], [6.929, 4.812, 12.474], [4.756, 4.007, 8.586], [7.241, 1.312, 12.425], [0.583, 4.335, 8.926], [7.054, 9.84, 10.003], [4.45, 9.355, 11.48], [0.914, 9.46, 9.176], [7.845, 2.907, 6.699], [4.731, 6.128, 12.897], [2.065, 10.438, 9.771], [8.814, 4.104, 6.178], [8.344, 1.584, 5.864], [6.611, 7.559, 8.495], [1.002, 4.284, 5.783], [5.262, 9.753, 6.854], [1.362, 9.98, 6.662], [8.335, 0.04, 6.386], [10.143, 5.045, 6.277], [8.447, 1.138, 13.419], [5.351, 8.254, 6.231], [5.313, 4.663, 12.606], [1.62, 10.152, 13.161], [2.798, 0.661, 8.49], [0.427, 7.568, 11.626], [6.816, 0.797, 10.839], [3.99, 4.665, 16.131], [9.176, 7.733, 6.075], [5.084, 4.227, 7.016], [10.095, 8.07, 7.372], [2.203, 3.553, 6.608], [0.196, 9.522, 7.727], [6.27, 3.27, 6.448], [4.989, 9.603, 8.441], [4.852, 3.419, 15.422], [9.394, 0.018, 7.641], [8.462, 1.143, 10.327], [5.548, 3.64, 9.933], [2.123, 1.965, 6.303], [4.021, 7.317, 13.696], [4.598, 7.374, 15.212], [6.737, 4.79, 9.885], [6.756, 10.362, 6.725], [8.835, 9.25, 5.457], [6.22, 3.113, 16.146], [5.318, 0.183, 11.53], [10.26, 2.956, 9.099], [2.582, 0.539, 6.89], [6.294, 7.138, 6.948], [3.025, 9.58, 10.734], [7.734, 7.048, 6.267], [7.339, 8.08, 18.93], [8.715, 3.578, 10.941], [7.788, 4.89, 11.092], [8.793, 6.156, 11.059], [2.439, 6.986, 13.84], [1.286, 0.944, 10.804], [10.331, 5.324, 7.879], [6.063, 2.132, 10.128], [0.721, 5.18, 10.314], [8.803, 2.518, 9.647], [4.979, 3.691, 13.861], [3.7, 4.014, 6.2], [6.027, 8.77, 9.399], [7.817, 0.44, 19.522], [2.176, 7.654, 23.152], [5.673, 0.971, 24.68], [0.425, 1.284, 22.853], [5.672, 3.778, 24.617], [9.385, 3.634, 17.717], [9.176, 2.404, 23.147], [3.919, 8.972, 20.402], [0.874, 3.842, 15.45], [2.173, 0.971, 24.675], [3.907, 3.951, 20.499], [8.917, 2.613, 14.22], [5.677, 9.031, 24.626], [5.677, 7.655, 23.156], [8.166, 5.06, 15.213], [9.004, 8.057, 20.96], [3.926, 10.32, 24.251], [7.765, 5.607, 19.603], [0.427, 10.322, 24.249], [0.675, 7.859, 18.739], [3.925, 1.285, 22.859], [9.176, 6.218, 24.677], [5.671, 6.217, 24.679], [7.43, 9.063, 22.674], [3.978, 6.715, 16.904], [0.425, 6.537, 22.857], [0.566, 3.754, 20.531], [5.714, 7.869, 20.986], [2.174, 6.218, 24.673], [3.925, 6.538, 22.857], [2.172, 3.778, 24.612], [7.425, 6.539, 22.864], [1.956, 1.433, 17.217], [3.919, 3.808, 22.662], [0.423, 5.067, 24.242], [10.565, 5.566, 19.831], [0.425, 9.058, 22.671], [4.066, 2.396, 18.99], [2.002, 6.359, 19.421], [3.922, 5.068, 24.243], [5.674, 2.403, 23.15], [9.097, 3.083, 20.872], [2.226, 5.012, 20.953], [7.427, 10.321, 24.255], [1.764, 3.666, 18.75], [2.174, 2.403, 23.144], [7.362, 9.238, 20.552], [2.179, 9.029, 24.621], [9.174, 3.779, 24.616], [0.42, 3.809, 22.659], [9.256, 6.999, 19.247], [2.236, 3.763, 16.783], [2.138, 1.504, 19.208], [4.274, 7.854, 18.7], [7.424, 3.812, 22.664], [7.426, 1.289, 22.866], [9.177, 9.03, 24.629], [5.506, 10.316, 20.433], [10.536, 5.358, 12.882], [7.424, 5.068, 24.248], [7.25, 3.962, 20.627], [5.849, 6.522, 19.382], [3.018, 10.226, 19.148], [9.18, 0.972, 24.676], [7.705, 10.057, 16.431], [5.589, 5.121, 20.848], [5.665, 2.582, 21.022], [8.015, 0.197, 14.642], [3.743, 2.251, 15.777], [3.934, 9.061, 22.67], [9.466, 9.631, 17.19], [9.177, 7.657, 23.157], [7.05, 2.876, 18.918], [1.306, 2.319, 12.987], [8.953, 1.958, 18.742], [9.332, 6.874, 17.224], [3.559, 0.281, 16.689], [9.812, 0.668, 12.707], [10.588, 3.636, 13.679], [0.432, 8.348, 16.806], [5.534, 10.736, 17.367], [2.097, 6.004, 17.263], [2.428, 7.718, 20.898], [1.085, 8.284, 13.305], [4.189, 8.746, 12.976], [10.7, 1.677, 19.605], [7.118, 8.341, 15.672], [6.008, 6.155, 17.346], [8.246, 1.471, 16.927], [8.185, 3.305, 16.115], [2.598, 8.983, 16.551], [5.785, 1.337, 19.193], [7.643, 6.61, 16.228], [3.958, 5.44, 19.034], [10.51, 8.113, 14.923], [2.264, 2.487, 21.029]]}, "run_times": ["melt and quench of 2 cells with the learned potential PET-MAD, 64 runs (168 atoms): 2,210 to 6,397 s each on 4 vCPUs (AMD EPYC, Intel Xeon).", "r²SCAN relaxation, 126 runs (168 atoms): 108 to 1,826 s each on 16 vCPUs (AMD EPYC, Intel Xeon).", "HSE06 single point, 4 runs (168 atoms): 455 to 894 s each on 16 vCPUs (AMD EPYC, Intel Xeon)."]}